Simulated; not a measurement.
{"formula": "Ba2AgSi3", "space_group": "Fddd", "property": "point defect", "of": {"defect": "Sb on Si's site", "site": ["Si", "16f", 0.125, 0.4653, 0.125]}, "method": {"name": "HSE06 supercell at one k-point, with the atoms held where r²SCAN left them after a search in PBEsol, and corrected for its size", "program": "VASP 6.6.1, with our DFT code for the band gap and the permittivities, and pydefect 0.10.1 for the correction", "known_error": "Twenty donors' levels were 0.13 eV from measured ones on average, but the eight deeper than 0.1 eV were 0.3 off and the worst 1.2; those tests had no host whose gap r²SCAN closes."}, "notes": ["Only the nearest neighbours are listed, so longer bonds may be left out.", "A shallow level's depth isn't the hybrid's own, since the model takes its mass and permittivity from the study in r²SCAN.", "The remaining notes are on the crystal's structure and ground state.", "In an intermetallic compound, boride, carbide or silicide of a transition metal, the gap in r²SCAN can be too wide as well as too narrow."], "caution": "Some of these results are doubtful; see the notes after them.", "values": {"host_band_gap_eV": 0.17, "stable_charges": [1, 0], "transition_levels": [{"charges": "+1/0", "above_valence_band_eV": 0.16, "below_conduction_band_eV": 0.01, "kind": "shallow donor"}]}, "structure": {"origin_choice": 2, "cell": {"a": 8.615, "b": 14.934, "c": 19.893}, "sites": [["Ba", "16g", 0.125, 0.125, 0.0006], ["Ba", "16g", 0.125, 0.125, 0.5004], ["Ag", "16f", 0.125, 0.292, 0.125], ["Si", "16f", 0.125, 0.4653, 0.125], ["Si", "32h", 0.114, 0.2953, 0.878]], "relaxed_in": "r²SCAN", "starting_structure": "a measured one from the Crystallography Open Database"}, "ground_state": {"method": "r²SCAN", "program": "our DFT code", "energy_above_hull_meV_per_atom": 0, "magnetic_order": "none"}, "notes_on_the_results": {"notes": ["Charges from +1 to −1 were calculated, in a supercell of 72 atoms whose images lie 12.4 Å apart. There, at one mean-value k-point, away from Γ, VASP relaxed eleven defect structures with PBEsol, and then, with r²SCAN, the best at each charge that the defect held. A relaxation stops, often at its first step in the second functional, once it is predicted to gain under 4 meV more in the first or 8 meV in the second, and that gain is counted. One that runs out of steps may have up to 50 meV left. The size correction (after Kumagai and Oba) uses a static permittivity of 27 to 41 by axis, from our DFT code's perturbation theory with r²SCAN. That functional gives this crystal a direct gap of only 0.11 eV, so the permittivity is a rough one, from a coarse k-mesh that avoids the points of high symmetry. Of two sites it is on the one that is lowest at a charge of +1, by 0.03 eV in PBEsol. Its other charges were started only there, and on another site its levels may differ.", "VASP then ran HSE06 on two of the defect's structures and on the perfect cell, with the atoms held. Those are the states that were stable in r²SCAN or might become so, and the hybrid hasn't tested any other charge. The valence-band top is the perfect cell's highest level, moved by r²SCAN's step from its k-point to the true top, and the gap of 0.2 eV is HSE06's by our DFT code.", "As the Fermi level rises through the gap, the defect's charge goes from +1 to 0. (+1/0) is shallow: no deeper state of its electron was found, and a hydrogen-like model with a calculated band mass of 0.79 free-electron masses binds it by roughly 0.011 eV. No negative state was found to be stable in the gap.", "Counting from the valence-band top, the study from r²SCAN's energies, in the same gap, has (+1/0) shallow, about 0.011 eV from the conduction-band bottom by a hydrogen-like model.", "At a charge of +1, it has 2 Si at 2.61 Å and 1 Ag at 2.78 Å, where Si had 2 Si at 2.38 Å and 1 Ag at 2.59 Å.", "In HSE06 some of the charge is in a band at a charge of 0, so that state is left out.", "At a charge of −1 the extra electrons spread widely from each of the search's usual starting structures that settled in PBEsol, whose conduction band lies too low. So four distorted starting structures were relaxed again at a k-point where that band lies 0.13 eV higher. None gave a settled structure with those electrons localised in the gap. A DX centre isn't ruled out.", "These further numbers aren't settled. A state at a charge of 0 isn't counted, since some of the charge is in a band. If it is counted, then by HSE06's own states, at +1 and 0, (+1/0) lies 0.14 eV inside the conduction band. The energy of so spread an electron depends on the cell. At its one k-point, the perfect crystal's lowest empty level lies 0.31 eV above the conduction-band bottom, and the electron gains up to 0.07 eV by exchange with itself.", "The remaining notes are on the crystal's structure and ground state.", "Learned potentials relaxed some other structures of this formula and put them higher, and DFT didn't calculate them, so one may still be lower."]}, "run_times": {"this_property": ["Our DFT code, r²SCAN single point (24 atoms, 3×3×3 k-mesh): 19 s on 4 vCPUs (AMD EPYC).", "Our DFT code, HSE06 single point with band energies, 3 runs (24 atoms, 45 k-points): from 5.8 min (bands at 2 k-points) to 7.0 min (bands at 4 k-points) on 32 vCPUs (AMD EPYC), summing to 19 min.", "Our DFT code, r²SCAN single point with band energies (24 atoms, 45 k-points, bands at 4 k-points): 13 s on 16 vCPUs (AMD EPYC).", "Our DFT code, r²SCAN DFPT permittivity and Born charges with their ground state (24 atoms, 3×3×3 k-mesh): 11 min on 16 vCPUs (AMD EPYC).", "Our DFT code, r²SCAN DFPT Γ-point phonons with their ground state (24 atoms, 3×3×3 k-mesh): 77 min on 16 vCPUs (AMD EPYC).", "pydefect, finite-size charge corrections, 11 runs: 2 to 3 s each on 4 vCPUs, summing to 31 s.", "Its runs, timed or not, include those on the perfect crystal, and the semilocal search for the defect's structures."]}}